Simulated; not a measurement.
{"series": "Reduction of Mo(V) with n × chloride, at a net charge of −1, to Mo(IV), with a proton for each electron", "what_changes": "the number of ligands, n", "about": "These values are gathered from the members' own records, and the series may have further members that aren't given here. A pair of members is compared in the methods that have both. The methods disagree on it if two put it in opposite orders, each by more than any stated margin, and it's otherwise too close to tell if one is within that margin. Signs are counted likewise. A percentage is null where the mean size is within the margin. Agreement between methods doesn't show that they're right.", "quantities": [{"quantity": "standard potential against the hydrogen electrode, in V, with 12 outer waters", "methods_and_checks": ["Single points in def2-TZVPD and SMD water, with any CCSD(T) in a local approximation (DLPNO) and near its basis limit, on B3LYP-D4's structures and vibrations of the lowest forms that a learned potential proposed, at 25 °C. Any CCSD(T) has ωB97M-V's outer waters. All methods share their arrangements, which scatter by about 6 kJ/mol a solute, so small differences between members may be chance. Against 76 potentials that were measured, or follow from measured constants, ωB97M-V's values with 12 outer waters were 0.20 V off on average (34% of their mean size), with a mean error of +0.12. The other methods' average misses were: PBE0-D3(BJ) 0.19, r²SCAN-D4 0.31, CCSD(T) 0.08 (on 12). Between like-charged cases that differ only in the ion or the ligand, the 104 changes were off by 35% of their measured mean size, and 96% of the 83 of 0.2 V or more had the right sign. Within one oxidation state, the 46 changes were off by 14% of their measured mean size, and 100% of the 35 of 0.2 V or more had the right sign. The check of ωB97M-V, whose marks were 0.3 V, 50% and 85%, was passed."], "members": [{"member": "n = 1", "note": "[MoOCl(OH)₃(H₂O)]⁻ + H⁺ + e⁻ ⇌ [MoCl(OH)₄(H₂O)]⁻.", "ωB97M-V": -0.12, "PBE0-D3(BJ)": -0.21, "r²SCAN-D4": -0.44}, {"member": "n = 2", "note": "[MoOCl₂(OH)₂(H₂O)]⁻ + H⁺ + e⁻ ⇌ [MoCl₂(OH)₃(H₂O)]⁻.", "ωB97M-V": 0.08, "PBE0-D3(BJ)": 0.02, "r²SCAN-D4": -0.22}], "agreement": {"margin": 0.05, "all methods": {"on_each_member's_sign": {"agree": 1, "disagree": 1}, "on_each_pair's_order": {"agree": 1, "disagree": 0}}, "PBE0-D3(BJ) against ωB97M-V": {"on_each_member's_sign": {"agree": 1, "disagree": 0, "too_close_to_tell": 1}, "on_each_pair's_order": {"agree": 1, "disagree": 0}, "mean_difference": -0.075, "mean_absolute_difference_as_percent_of_the_mean_size": 75.0, "mean_absolute_difference_in_changes_between_members_as_percent_of_their_mean_size": 15.0}, "r²SCAN-D4 against ωB97M-V": {"on_each_member's_sign": {"agree": 1, "disagree": 1}, "on_each_pair's_order": {"agree": 1, "disagree": 0}, "mean_difference": -0.31, "mean_absolute_difference_as_percent_of_the_mean_size": 310.0, "mean_absolute_difference_in_changes_between_members_as_percent_of_their_mean_size": 10.0}}}, {"quantity": "standard potential against the hydrogen electrode, in V, with no outer waters", "methods_and_checks": ["Single points in def2-TZVPD and SMD water, with any CCSD(T) in a local approximation (DLPNO) and near its basis limit, on B3LYP-D4's structures and vibrations of the lowest forms that a learned potential proposed, at 25 °C. Each species' form was chosen by ωB97M-V, allowing for outer waters, and so needn't be its lowest without them, or in another method. Against 76 potentials that were measured, or follow from measured constants, ωB97M-V's values with no outer waters were 0.47 V off on average (83% of their mean size), with a mean error of +0.43. The other methods' average misses were: PBE0-D3(BJ) 0.36, r²SCAN-D4 0.27, LC-ωPBE-D3(BJ) 0.44, CCSD(T) 0.29 (on 12). Between like-charged cases that differ only in the ion or the ligand, the 104 changes were off by 29% of their measured mean size, and 99% of the 83 of 0.2 V or more had the right sign. Within one oxidation state, the 46 changes were off by 18% of their measured mean size, and 100% of the 35 of 0.2 V or more had the right sign. The check of ωB97M-V, whose marks were 0.3 V, 50% and 85%, was missed."], "members": [{"member": "n = 1", "note": "[MoOCl(OH)₃(H₂O)]⁻ + H⁺ + e⁻ ⇌ [MoCl(OH)₄(H₂O)]⁻.", "ωB97M-V": -0.28, "PBE0-D3(BJ)": -0.39, "r²SCAN-D4": -0.65, "LC-ωPBE-D3(BJ)": -0.23}, {"member": "n = 2", "note": "[MoOCl₂(OH)₂(H₂O)]⁻ + H⁺ + e⁻ ⇌ [MoCl₂(OH)₃(H₂O)]⁻.", "ωB97M-V": -0.04, "PBE0-D3(BJ)": -0.14, "r²SCAN-D4": -0.39, "LC-ωPBE-D3(BJ)": 0.01}], "agreement": {"margin": 0.05, "all methods": {"on_each_member's_sign": {"agree": 1, "disagree": 0, "too_close_to_tell": 1}, "on_each_pair's_order": {"agree": 1, "disagree": 0}}, "PBE0-D3(BJ) against ωB97M-V": {"on_each_member's_sign": {"agree": 1, "disagree": 0, "too_close_to_tell": 1}, "on_each_pair's_order": {"agree": 1, "disagree": 0}, "mean_difference": -0.105, "mean_absolute_difference_as_percent_of_the_mean_size": 65.6, "mean_absolute_difference_in_changes_between_members_as_percent_of_their_mean_size": 4.2}, "r²SCAN-D4 against ωB97M-V": {"on_each_member's_sign": {"agree": 1, "disagree": 0, "too_close_to_tell": 1}, "on_each_pair's_order": {"agree": 1, "disagree": 0}, "mean_difference": -0.36, "mean_absolute_difference_as_percent_of_the_mean_size": 225.0, "mean_absolute_difference_in_changes_between_members_as_percent_of_their_mean_size": 8.3}, "LC-ωPBE-D3(BJ) against ωB97M-V": {"on_each_member's_sign": {"agree": 1, "disagree": 0, "too_close_to_tell": 1}, "on_each_pair's_order": {"agree": 1, "disagree": 0}, "mean_difference": 0.05, "mean_absolute_difference_as_percent_of_the_mean_size": 31.3, "mean_absolute_difference_in_changes_between_members_as_percent_of_their_mean_size": 0.0}}}]}